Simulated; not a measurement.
{"formula": "Y2BiSe", "space_group": "R-3m", "property": "optical response and colour of a metal", "method": {"name": "r²SCAN+rVV10", "program": "dft", "known_error": "In our tests on 21 metals, its reflectance near 633 nm missed the measured one by 4 percentage points in the median, but by 19 to 28 in copper, TiN and AuAl₂, and in an earlier test by 38 in VN."}, "notes": ["The spectrum is that of independent particles, without local fields or spin–orbit coupling. The free electrons' damping isn't calculated, but taken as 0.1 eV. The transitions between bands are smeared by 0.1 eV, and their lifetimes, which would smooth peaks and dips, are left out.", "A reflectance is a flat surface's at normal incidence, and the colour is that of its mirror reflection in daylight. They and ε are means over polarisations. The film is free-standing and has that mean ε, and the sunlight is AM1.5G. The sphere is far smaller than the wavelength, and a value for a range is a mean over photon energy. The dip is the lowest clear local minimum from 390 to 750 nm, and its place is only rough.", "The lowest plasmon is taken as the first energy at which ε₁ rises through zero with an ε₂ under 2, or under 5 if that zero is sharp. The strongest peak of energy loss can lie far higher. Over 8 eV ε₁ often grazes zero, so the plasmon can be many eV wide, and another zero could have counted. Its energy hasn't been tested against measurement."], "values": {"unscreened_plasma_energy_of_free_electrons_eV": 3.94, "least_unscreened_plasma_energy_over_polarisations_eV": 3.67, "polarisation_of_plasmon_and_onset": "across c", "lowest_plasmon_eV": 15.34, "interband_onset_eV": null, "reflectance_percent": {"450 nm": 38, "550 nm": 30, "633 nm": 29, "650 nm": 30}, "permittivity_at_633_nm": {"ε1": 5.2, "ε2": 7.0}, "dip_in_reflectance": {"wavelength_nm": 610, "reflectance_percent": 29}, "interband_ε2": {"0.5 eV": 15, "0.75 eV": 7.2, "1 eV": 11, "1.25 eV": 7.6, "1.5 eV": 6.8, "2 eV": 6.7, "3 eV": 11, "5 eV": 9.2}, "colour_CIELAB": {"L*": 62, "a*": 3, "b*": -10, "C*": 10}, "sunlight_absorbed_by_an_opaque_piece_percent": 60, "daylight_through_a_10_nm_film_percent": 49, "width_of_hyperbolic_range_eV": 0.0, "absorption_of_a_small_sphere_in_water_um2_per_um3": {"400 to 700 nm": 13, "700 to 1350 nm": 12}, "mean_interband_ε2_from_800_to_2500_nm": 9.2}, "structure": {"cell": {"a": 4.253, "c": 20.88}, "sites": [["Y", "6c", 0, 0, 0.2437], ["Bi", "3a", 0, 0, 0], ["Se", "3b", 0, 0, 0.5]], "relaxed_in": "r²SCAN+rVV10", "starting_structure": "a calculated one from the Alexandria database"}, "ground_state": {"method": "r²SCAN+rVV10", "program": "dft", "energy_above_hull_meV_per_atom": 25, "magnetic_order": "none"}, "notes_on_the_results": {"notes": ["The free electrons' plasma energy is 3.94 eV (4.1 across c and 3.7 along c). The plasmon is given for light polarised across c, where the crystal conducts best. That polarisation's ε₁ first rises through zero at 1.37 eV, but with an ε₂ of 7.2 that is too damped to count as a plasmon. The lowest zero that is sharp, or has little loss, is the plasmon at 15.34 eV. By axis, the lowest plasmons are: none under 8 eV (a zero at 1.37 eV is too damped) across c and 0.76 eV along c.", "Up to 8 eV, the mean ε₂ of the transitions between bands has local peaks of 16 at 0.5 eV, 11 at 1.0 eV, 12 at 2.9 eV and 9.3 at 4.9 eV. For light polarised across c, the ε₂ of the transitions between bands is already over 1 at 0.3 eV, the lowest energy that is looked at, so no onset is given. A clear window, in which it stays under 1 just above the plasmon, is looked for only where the plasmon lies under 5 eV.", "At 633 nm, depending on the polarisation, it reflects 26% across c and 35% along c, a contrast of 9 points.", "Between 0.5 and 5 eV, a small sphere of it in water absorbs with its most prominent peak at 1.28 eV, where its cross-section for each volume is 15 μm² per μm³ and ε is −1.4 + 7.6i for the polarisation that absorbs most. By 5 eV that cross-section has risen further, to 45. The sphere's plasmon needs ε₁ near −3.5 and a small ε₂.", "From 5.92 eV to 6.41 eV, ε₁ is negative for one polarisation and positive for another, and that is the widest of several such stretches. But to count as hyperbolic it has to be larger in size than ε₂ in both, and no such range is 0.05 eV wide. Within that stretch it comes nearest at 6.23 eV, where ε is −1.8 + 7.7i across c and 2.0 + 8.4i along c."]}, "run_times": {"this_property": ["r²SCAN+rVV10 single point with independent-particle optics (4 atoms, 500 k-points, 68 bands, k·p interpolation between the k-points): 28 s on 4 vCPUs (AMD EPYC)."]}}